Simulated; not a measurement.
{"title": "Infrared bands before and after a step. First ligand exchange, on α-cristobalite SiO₂(101) with 4.9 single silanols per nm²: Mo(NtBu)₂(NMe₂)₂ binds at O–H and loses NMe₂ as HNMe₂", "sort": "first ligand exchange", "process": "Steps of this sort occur in a precursor's half-cycle of atomic layer deposition. These molecules and this surface are one of many combinations that were calculated for comparison, and need not be a working process.", "equation": "O–H* + Mo(NtBu)₂(NMe₂)₂ → O–Mo(NtBu)₂(NMe₂)* + HNMe₂", "notation": "A star marks what is bound to the surface. NtBu is tert-butylimido and NMe₂ is dimethylamido.", "surface": "α-cristobalite SiO₂(101) with 4.9 single silanols per nm²", "molecules": ["Mo(NtBu)₂(NMe₂)₂, bis(tert-butylimido)bis(dimethylamido)molybdenum", "HNMe₂, dimethylamine"], "series": [{"series": "on several surfaces: Mo(NtBu)₂(NMe₂)₂ binds at X–H and loses NMe₂ as HNMe₂", "what_changes": "the surface", "here": "α-cristobalite SiO₂(101) with 4.9 single silanols per nm²"}, {"series": "on α-cristobalite SiO₂(101) with 4.9 single silanols per nm²: M(NtBu)₂(NMe₂)₂ binds at O–H and loses NMe₂ as HNMe₂", "what_changes": "the central atom M", "here": "Mo"}, {"series": "on α-cristobalite SiO₂(101) with 4.9 single silanols per nm²: a precursor of Mo binds at O–H and loses NMe₂ as HNMe₂", "what_changes": "the rest of the precursor", "here": "Mo(NtBu)₂(NMe₂)₂"}], "method": {"structures": "The slab was cut from the bulk crystal, with two sheets of tetrahedra. Its lowest layers are held at the bulk's places, and their cut bonds are capped with H. Its top was annealed with the learned potential PET-MAD-S 1.6, and r²SCAN+rVV10 then chose among several forms. The cell has r²SCAN+rVV10's own lattice constants. A learned potential (or in a few steps a rule) proposed the step's product, and r²SCAN+rVV10 in our DFT code relaxed it and the surface before the step. Lower forms may exist. The periodic cell is 12.86 by 12.86 Å at 99°, with about 10 Å of vacuum along z. For this record each method relaxed all but the 40 held atoms again, in that same cell, by our quasi-Newton optimiser on VASP's forces, to 0.015 eV/Å unless a doubt says otherwise.", "dft": "Plane-wave PAW DFT in VASP 6.6.1, with a cutoff of 520 eV, the Γ point alone, Gaussian smearing of 0.01 eV, a dipole correction, and no spin unless a note says so. A value is r²SCAN+rVV10's unless it names another method.", "vibrations": "Each method's force constants are from central differences of its forces, at ±0.03 Å, or ±0.015 Å for an H on C, N, O, F or another H. Only the atoms whose positions are listed move: the added and the reacting groups, some other groups whose bond to H the step stretches, shortens or turns, and some of the atoms that hold them. The others are held in place, and atoms that a translation of the slab relates share their constants.", "bands": "A band gathers nearby modes with one assignment, and gives their summed intensity and their mean wavenumber, weighted by the intensities of r²SCAN+rVV10's modes. Another method's modes, and those with every moving H replaced by D, are matched by overlap, and left out where that is poor. Modes under 300 cm⁻¹ aren't given, nor the slab's own, nor most that are dark because like groups move out of phase. A band's coupling is the kinetic energy that the held neighbours would have as free masses, as a share of its own. It's stated from 4%, where the band is less sure, and the band is left out from 8%, or from 30% for a ligand's own motion. Some that are given still lie among the slab's own phonons, and would mix with them.", "assignments": "Our code makes the assignments, by each bond's share of the potential energy and the bends' kinetic energies. Shares are rough for bends, and for bonds in a ring or a bridge, so a name with a share under half is unsure too. “On” lists a group's bonded neighbours, and a dash says nothing of a bond's order. Symmetric and antisymmetric compare a bridge's bonds to like atoms, and otherwise the like bonds of the atom that is named first. A skeletal bend changes the directions of the named atom's bonds to heavy atoms. Its share is scaled down above 1100 cm⁻¹, where such motion is mostly recoil. A group is called hydrogen-bonded if its H points towards a C, N, O or F within 2.2 Å, and weakly so within 2.6 Å. Those limits are 2.3 and 2.9 Å for a heavier chalcogen or halogen, and 1.8 and 2.05 Å for a hydride. A force constant is the Cartesian one between the bond's two atoms, along the bond, and not a valence one.", "intensities": "An intensity is the usual double-harmonic one, per mole of cells, for only the named directions of the field. The normal one is from the slope of the whole cell's dipole, so it includes the slab's screening, and is that for a field in the vacuum. That slope is found from the forces in fields of ±0.1 V/Å in PBEsol, and otherwise from the displacements. The in-plane one sums both directions, from PBEsol's Born charges by perturbation theory, with no dipole correction. These are rough on so few k-points, and what their sum misses zero by is taken off the slab's own heavy atoms. ", "anharmonicity": "“With anharmonicity” is an estimate for stretches of H, which takes each bond as a Morse oscillator whose exponent is from DFT's forces at ±0.06 Å, with one exponent for all of a carbon's H. It's rough for hydrogen-bonded groups."}, "known_errors": ["Against 27 measured bands of groups on oxides and nitrides, mostly as powders or films, r²SCAN+rVV10's wavenumbers (with anharmonicity for stretches of H, and otherwise harmonic) are a median 1.5% off, or 27 cm⁻¹, with 11 too high. 25 are within 6%, and the worst is 9% off. Of 24 differences of 20 cm⁻¹ or more between like bands, 19 have the right sign, and their median error is 60%. 2 more measured bands couldn't be matched with a calculated one. 1 hadn't finished, and couldn't turn the verdict. That missed our marks, which were a median of 2.5%, nine in ten within 6%, four signs in five, and differences to 50%.", "Intensities weren't checked on surfaces. In 21 measured bands of 8 small gases, r²SCAN+rVV10's are a median 18% off, and lie between 0.7 and 1.6 times the measured ones, which are themselves unsure by 10 to 20%.", "On 10 structures, letting one more shell of atoms move moved the bands above 1200 cm⁻¹ by a median of under 0.1% (at most 0.9%), and moved or split the lower ones by a median 0.7% (at most 7.4%). The former's intensities of over 10 km/mol changed by a median of under 1% (at most 87%).", "On 10 structures, a cutoff of 800 eV with finer grids (or on a metal a finer k-mesh and semicore shells) moved the bands above 1200 cm⁻¹ by a median 0.4% (at most 0.9%), and moved or split the lower ones by a median 0.2% (at most 2.1%). The former's intensities of over 10 km/mol changed by a median 3% (at most 25%).", "Wavenumbers are unscaled, and are for this one structure at rest, with its periodic images moving in phase. Overtones, Fermi resonances, line widths, temperature, other conformers and sites, and coupling to groups that are held are all left out."], "before_the_step": {"moving_atoms": "Si₄H₄O₄", "modes_given": "12 of 36", "bands": [{"assignment": "O–H stretch of weakly hydrogen-bonded OH on Si", "at": "O105 O106", "modes": 2, "harmonic_per_cm": {"r²SCAN+rVV10": 3773, "rev-vdW-DF2": 3622, "PBEsol": 3587}, "with_anharmonicity_per_cm": 3582, "harmonic_with_D_per_cm": 2748, "bond_Å": {"r²SCAN+rVV10": 0.964, "rev-vdW-DF2": 0.976, "PBEsol": 0.979}, "force_constant_eV_per_Å2": 48.9, "hydrogen_bond": "2.55 Å from H to O"}, {"assignment": "O–H stretch of weakly hydrogen-bonded OH on Si", "at": "O98 O100", "modes": 2, "harmonic_per_cm": {"r²SCAN+rVV10": 3697, "rev-vdW-DF2": 3539, "PBEsol": 3492}, "with_anharmonicity_per_cm": 3499, "harmonic_with_D_per_cm": 2693, "bond_Å": {"r²SCAN+rVV10": 0.968, "rev-vdW-DF2": 0.981, "PBEsol": 0.985}, "force_constant_eV_per_Å2": 47.1, "hydrogen_bond": "2.30 Å from H to O"}, {"assignment": "bend of OH on Si", "at": "O98 O100", "share_percent": 60, "mixed_with": "Si–O stretch of OH on Si (22%); motion of the slab's own bonds (18%)", "modes": 2, "harmonic_per_cm": {"r²SCAN+rVV10": 984, "rev-vdW-DF2": 976, "PBEsol": 991}}, {"assignment": "Si–O stretch of OH on Si", "at": "O98 O100 O105 O106", "share_percent": 54, "mixed_with": "bend of OH on Si (26%); motion of the slab's own bonds (19%)", "modes": 6, "harmonic_per_cm": {"r²SCAN+rVV10": 916, "rev-vdW-DF2": 894, "PBEsol": 906}, "range_per_cm": [890, 957], "by_field_per_cm": {"normal": 921, "in_plane": 913}, "harmonic_with_D_per_cm": 880, "bond_Å": {"r²SCAN+rVV10": 1.63, "rev-vdW-DF2": 1.645, "PBEsol": 1.641}, "force_constant_eV_per_Å2": 26.3}], "strongest_left_out_for_their_coupling": ["torsion of OH on Si"], "agreement": "rev-vdW-DF2's wavenumbers lie a mean 2.9% below r²SCAN+rVV10's, and it agrees on the order of 2 of 2 pairs of bands 20 to 200 cm⁻¹ apart. PBEsol's wavenumbers lie a mean 2.7% below r²SCAN+rVV10's, and it agrees on the order of 2 of 2 pairs of bands 20 to 200 cm⁻¹ apart."}, "after_the_step": {"moving_atoms": "MoSi₄C₁₀H₂₇N₃O₄", "modes_given": "93 of 147", "bands": [{"assignment": "O–H stretch of OH on Si", "at": "O105", "modes": 1, "harmonic_per_cm": {"r²SCAN+rVV10": 3776, "rev-vdW-DF2": 3627, "PBEsol": 3622}, "with_anharmonicity_per_cm": 3586, "harmonic_with_D_per_cm": 2750, "bond_Å": {"r²SCAN+rVV10": 0.964, "rev-vdW-DF2": 0.976, "PBEsol": 0.977}, "force_constant_eV_per_Å2": 49.0}, {"assignment": "O–H stretch of hydrogen-bonded OH on Si", "at": "O100", "modes": 1, "harmonic_per_cm": {"r²SCAN+rVV10": 3608, "rev-vdW-DF2": 3435, "PBEsol": 3353}, "with_anharmonicity_per_cm": 3399, "harmonic_with_D_per_cm": 2629, "bond_Å": {"r²SCAN+rVV10": 0.973, "rev-vdW-DF2": 0.986, "PBEsol": 0.992}, "force_constant_eV_per_Å2": 45.1, "hydrogen_bond": "2.15 Å from H to O"}, {"assignment": "antisymmetric C–H stretch of CH₃ on N", "at": "C142", "modes": 1, "harmonic_per_cm": {"r²SCAN+rVV10": 3118, "rev-vdW-DF2": 3042, "PBEsol": 3054}, "with_anharmonicity_per_cm": 2982, "harmonic_with_D_per_cm": 2308, "normal_intensity_km_per_mol": {"r²SCAN+rVV10": 0.4, "rev-vdW-DF2": 1.6, "PBEsol": 0.5}, "in_plane_intensity_km_per_mol": {"PBEsol": 4.6}, "bond_Å": {"r²SCAN+rVV10": 1.091, "rev-vdW-DF2": 1.098, "PBEsol": 1.1}, "force_constant_eV_per_Å2": 30.5}, {"assignment": "antisymmetric C–H stretch of CH₃ on C", "at": "C114 C116 C117 C128 C130 C131", "modes": 12, "harmonic_per_cm": {"r²SCAN+rVV10": 3100, "rev-vdW-DF2": 3016, "PBEsol": 3036}, "range_per_cm": [3087, 3127], "by_field_per_cm": {"normal": 3104, "in_plane": 3099}, "with_anharmonicity_per_cm": 2972, "harmonic_with_D_per_cm": 2296, "normal_intensity_km_per_mol": {"r²SCAN+rVV10": 46, "rev-vdW-DF2": 39, "PBEsol": 31}, "in_plane_intensity_km_per_mol": {"PBEsol": 160}, "bond_Å": {"r²SCAN+rVV10": 1.093, "rev-vdW-DF2": 1.101, "PBEsol": 1.103}, "force_constant_eV_per_Å2": 29.9}, {"assignment": "antisymmetric C–H stretch of CH₃ on N", "at": "C144", "modes": 1, "harmonic_per_cm": {"r²SCAN+rVV10": 3079, "rev-vdW-DF2": 3001, "PBEsol": 3029}, "with_anharmonicity_per_cm": 2944, "harmonic_with_D_per_cm": 2281, "normal_intensity_km_per_mol": {"r²SCAN+rVV10": 0.7, "rev-vdW-DF2": 1.3, "PBEsol": 0.9}, "in_plane_intensity_km_per_mol": {"PBEsol": 10}, "bond_Å": {"r²SCAN+rVV10": 1.094, "rev-vdW-DF2": 1.102, "PBEsol": 1.103}, "force_constant_eV_per_Å2": 29.6}, {"assignment": "O–H stretch of hydrogen-bonded OH on Si", "at": "O106", "modes": 1, "harmonic_per_cm": {"r²SCAN+rVV10": 3055, "rev-vdW-DF2": 2928, "PBEsol": 2735}, "with_anharmonicity_per_cm": 2725, "harmonic_with_D_per_cm": 2237, "bond_Å": {"r²SCAN+rVV10": 0.996, "rev-vdW-DF2": 1.009, "PBEsol": 1.023}, "force_constant_eV_per_Å2": 33.5, "hydrogen_bond": "1.78 Å from H to N"}, {"assignment": "antisymmetric C–H stretch of CH₃ on N", "at": "C142 C144", "modes": 2, "harmonic_per_cm": {"r²SCAN+rVV10": 3023, "rev-vdW-DF2": 2938, "PBEsol": 2954}, "range_per_cm": [3023, 3027], "with_anharmonicity_per_cm": 2888, "harmonic_with_D_per_cm": 2237, "normal_intensity_km_per_mol": {"r²SCAN+rVV10": 17, "rev-vdW-DF2": 71, "PBEsol": 17}, "in_plane_intensity_km_per_mol": {"PBEsol": 12}, "bond_Å": {"r²SCAN+rVV10": 1.098, "rev-vdW-DF2": 1.107, "PBEsol": 1.109}, "force_constant_eV_per_Å2": 28.4}, {"assignment": "symmetric C–H stretch of CH₃ on C", "at": "C114 C116 C117 C128 C130 C131", "modes": 6, "harmonic_per_cm": {"r²SCAN+rVV10": 3017, "rev-vdW-DF2": 2941, "PBEsol": 2951}, "range_per_cm": [3007, 3022], "with_anharmonicity_per_cm": 2889, "harmonic_with_D_per_cm": 2167, "normal_intensity_km_per_mol": {"r²SCAN+rVV10": 41, "rev-vdW-DF2": 14, "PBEsol": 25}, "in_plane_intensity_km_per_mol": {"PBEsol": 97}, "bond_Å": {"r²SCAN+rVV10": 1.093, "rev-vdW-DF2": 1.102, "PBEsol": 1.103}, "force_constant_eV_per_Å2": 29.8}, {"assignment": "symmetric C–H stretch of CH₃ on N", "at": "C142 C144", "modes": 2, "harmonic_per_cm": {"r²SCAN+rVV10": 2962, "rev-vdW-DF2": 2882, "PBEsol": 2894}, "with_anharmonicity_per_cm": 2826, "harmonic_with_D_per_cm": 2128, "normal_intensity_km_per_mol": {"r²SCAN+rVV10": 31, "rev-vdW-DF2": 38, "PBEsol": 21}, "in_plane_intensity_km_per_mol": {"PBEsol": 140}, "bond_Å": {"r²SCAN+rVV10": 1.099, "rev-vdW-DF2": 1.108, "PBEsol": 1.109}, "force_constant_eV_per_Å2": 28.2}, {"assignment": "antisymmetric deformation of CH₃ on C", "at": "C114 C116 C117 C128 C130 C131", "modes": 12, "harmonic_per_cm": {"r²SCAN+rVV10": 1485, "rev-vdW-DF2": 1441, "PBEsol": 1420}, "range_per_cm": [1454, 1503], "harmonic_with_D_per_cm": 1064}, {"assignment": "antisymmetric deformation of CH₃ on N", "at": "C142 C144", "mixed_with": "antisymmetric deformation of CH₃ on C (13%)", "modes": 4, "harmonic_per_cm": {"r²SCAN+rVV10": 1478, "rev-vdW-DF2": 1433, "PBEsol": 1411}, "range_per_cm": [1458, 1495], "harmonic_with_D_per_cm": 1062, "normal_intensity_km_per_mol": {"r²SCAN+rVV10": 8.8, "rev-vdW-DF2": 7.4, "PBEsol": 7.6}, "in_plane_intensity_km_per_mol": {"PBEsol": 36}}, {"assignment": "umbrella of CH₃ on N", "at": "C142 C144", "modes": 2, "harmonic_per_cm": {"r²SCAN+rVV10": 1441, "rev-vdW-DF2": 1400, "PBEsol": 1376}, "range_per_cm": [1423, 1448], "harmonic_with_D_per_cm": 1100, "normal_intensity_km_per_mol": {"r²SCAN+rVV10": 0.7, "rev-vdW-DF2": 0.6, "PBEsol": 0.8}, "in_plane_intensity_km_per_mol": {"PBEsol": 4.2}}, {"assignment": "umbrella of CH₃ on C", "at": "C114 C116 C117 C128 C130 C131", "modes": 6, "harmonic_per_cm": {"r²SCAN+rVV10": 1372, "rev-vdW-DF2": 1337, "PBEsol": 1313}, "range_per_cm": [1368, 1404], "harmonic_with_D_per_cm": 1040}, {"assignment": "rock of CH₃ on N", "at": "C142 C144", "share_percent": 56, "mixed_with": "antisymmetric deformation of CH₃ on N (16%)", "modes": 1, "harmonic_per_cm": {"r²SCAN+rVV10": 1277, "rev-vdW-DF2": 1240, "PBEsol": 1230}, "normal_intensity_km_per_mol": {"r²SCAN+rVV10": 3.5, "rev-vdW-DF2": 8.4, "PBEsol": 0.1}, "in_plane_intensity_km_per_mol": {"PBEsol": 41}}, {"assignment": "C–N stretch of N on C and Mo", "at": "N132", "share_percent": 40, "mixed_with": "Mo–N stretch of N on C and Mo (27%)", "modes": 1, "harmonic_per_cm": {"r²SCAN+rVV10": 1261, "rev-vdW-DF2": 1232, "PBEsol": 1258}, "harmonic_with_D_per_cm": 1262, "bond_Å": {"r²SCAN+rVV10": 1.444, "rev-vdW-DF2": 1.448, "PBEsol": 1.442}, "force_constant_eV_per_Å2": 15.0}, {"assignment": "C–C stretch of CH₃ on C", "at": "C114 C116 C117 C128 C130 C131", "share_percent": 32, "mixed_with": "rock of CH₃ on C (13%)", "modes": 4, "harmonic_per_cm": {"r²SCAN+rVV10": 1231, "rev-vdW-DF2": 1196, "PBEsol": 1197}, "range_per_cm": [1228, 1241], "harmonic_with_D_per_cm": 1196, "normal_intensity_km_per_mol": {"r²SCAN+rVV10": 16, "rev-vdW-DF2": 14, "PBEsol": 14}, "in_plane_intensity_km_per_mol": {"PBEsol": 82}, "bond_Å": {"r²SCAN+rVV10": 1.531, "rev-vdW-DF2": 1.537, "PBEsol": 1.53}, "force_constant_eV_per_Å2": 16.0}, {"assignment": "mixed rock of CH₃ and C–N stretch", "modes": 1, "harmonic_per_cm": {"r²SCAN+rVV10": 1207, "rev-vdW-DF2": 1176, "PBEsol": 1182}, "normal_intensity_km_per_mol": {"r²SCAN+rVV10": 0.5, "rev-vdW-DF2": 0.6, "PBEsol": 0.1}}, {"assignment": "antisymmetric N–C stretch of CH₃ on N", "at": "C142 C144", "share_percent": 33, "mixed_with": "rock of CH₃ on C (24%)", "modes": 2, "harmonic_per_cm": {"r²SCAN+rVV10": 1178, "rev-vdW-DF2": 1146, "PBEsol": 1152}, "harmonic_with_D_per_cm": 1102, "normal_intensity_km_per_mol": {"r²SCAN+rVV10": 1.2, "rev-vdW-DF2": 1.1, "PBEsol": 0.2}, "bond_Å": {"r²SCAN+rVV10": 1.453, "rev-vdW-DF2": 1.458, "PBEsol": 1.449}, "force_constant_eV_per_Å2": 19.7}, {"assignment": "rock of CH₃ on N", "at": "C142 C144", "modes": 1, "harmonic_per_cm": {"r²SCAN+rVV10": 1140, "rev-vdW-DF2": 1106, "PBEsol": 1092}, "harmonic_with_D_per_cm": 917, "normal_intensity_km_per_mol": {"r²SCAN+rVV10": 1.0, "rev-vdW-DF2": 1.1, "PBEsol": 0.0}}, {"assignment": "Mo–N stretch of N on C and Mo", "at": "N118", "share_percent": 45, "mixed_with": "C–N stretch of N on C and Mo (30%)", "modes": 1, "harmonic_per_cm": {"r²SCAN+rVV10": 1118, "rev-vdW-DF2": 1087, "PBEsol": 1095}, "bond_Å": {"r²SCAN+rVV10": 1.776, "rev-vdW-DF2": 1.788, "PBEsol": 1.784}, "force_constant_eV_per_Å2": 33.7}, {"assignment": "rock of CH₃ on N", "at": "C142 C144", "share_percent": 64, "modes": 2, "harmonic_per_cm": {"r²SCAN+rVV10": 1064, "rev-vdW-DF2": 1045, "PBEsol": 1024}, "range_per_cm": [1062, 1093], "by_field_per_cm": {"normal": 1062, "in_plane": 1073}}, {"assignment": "Si–O stretch of O on Mo and Si", "at": "O98", "share_percent": 39, "mixed_with": "rock of CH₃ on N (16%)", "modes": 1, "harmonic_per_cm": {"r²SCAN+rVV10": 1060, "rev-vdW-DF2": 1029, "PBEsol": 1036}, "bond_Å": {"r²SCAN+rVV10": 1.598, "rev-vdW-DF2": 1.609, "PBEsol": 1.607}, "force_constant_eV_per_Å2": 26.8}, {"assignment": "bend of OH on Si", "at": "O106", "share_percent": 35, "mixed_with": "rock of CH₃ on C (28%)", "modes": 1, "harmonic_per_cm": {"r²SCAN+rVV10": 1049, "rev-vdW-DF2": 1024}}, {"assignment": "rock of CH₃ on C", "at": "C114 C116 C117 C128 C130 C131", "share_percent": 74, "modes": 4, "harmonic_per_cm": {"r²SCAN+rVV10": 1040, "rev-vdW-DF2": 1009, "PBEsol": 998}, "range_per_cm": [1037, 1042], "harmonic_with_D_per_cm": 828}, {"assignment": "bend of OH on Si", "at": "O100", "modes": 1, "harmonic_per_cm": {"r²SCAN+rVV10": 1011, "rev-vdW-DF2": 1010, "PBEsol": 1032}, "harmonic_with_D_per_cm": 778}, {"assignment": "symmetric N–C stretch of CH₃ on N", "at": "C142 C144", "share_percent": 67, "mixed_with": "rock of CH₃ on N (16%)", "modes": 1, "harmonic_per_cm": {"r²SCAN+rVV10": 980, "rev-vdW-DF2": 954, "PBEsol": 976}, "harmonic_with_D_per_cm": 841, "bond_Å": {"r²SCAN+rVV10": 1.453, "rev-vdW-DF2": 1.458, "PBEsol": 1.449}, "force_constant_eV_per_Å2": 19.6}, {"assignment": "Si–O stretch of OH on Si", "at": "O105 O106", "share_percent": 75, "mixed_with": "motion of the slab's own bonds (17%)", "modes": 2, "harmonic_per_cm": {"r²SCAN+rVV10": 957, "rev-vdW-DF2": 933, "PBEsol": 948}, "range_per_cm": [952, 963], "harmonic_with_D_per_cm": 942, "bond_Å": {"r²SCAN+rVV10": 1.619, "rev-vdW-DF2": 1.633, "PBEsol": 1.628}, "force_constant_eV_per_Å2": 27.2}, {"assignment": "rock of CH₃ on C", "at": "C114 C116 C117 C128 C130 C131", "share_percent": 67, "mixed_with": "C–C stretch of CH₃ on C (28%)", "modes": 5, "harmonic_per_cm": {"r²SCAN+rVV10": 949, "rev-vdW-DF2": 923, "PBEsol": 911}, "range_per_cm": [920, 959], "harmonic_with_D_per_cm": 730, "normal_intensity_km_per_mol": {"r²SCAN+rVV10": 2.0, "rev-vdW-DF2": 1.5, "PBEsol": 14}}, {"assignment": "C–C stretch of CH₃ on C", "at": "C114 C116", "share_percent": 47, "mixed_with": "rock of CH₃ on C (47%)", "modes": 1, "harmonic_per_cm": {"r²SCAN+rVV10": 922, "rev-vdW-DF2": 897, "PBEsol": 894}, "harmonic_with_D_per_cm": 742, "normal_intensity_km_per_mol": {"r²SCAN+rVV10": 0.2, "rev-vdW-DF2": 0.1, "PBEsol": 15}, "in_plane_intensity_km_per_mol": {"PBEsol": 1.2}, "bond_Å": {"r²SCAN+rVV10": 1.533, "rev-vdW-DF2": 1.539, "PBEsol": 1.532}, "force_constant_eV_per_Å2": 15.8}, {"assignment": "Si–O stretch of OH on Si", "at": "O100", "modes": 1, "harmonic_per_cm": {"r²SCAN+rVV10": 906, "rev-vdW-DF2": 877, "PBEsol": 887}, "harmonic_with_D_per_cm": 910, "bond_Å": {"r²SCAN+rVV10": 1.633, "rev-vdW-DF2": 1.646, "PBEsol": 1.643}, "force_constant_eV_per_Å2": 25.5}, {"assignment": "bend of OH on Si", "at": "O105", "share_percent": 57, "mixed_with": "Si–O stretch of OH on Si (24%); motion of the slab's own bonds (15%)", "modes": 1, "harmonic_per_cm": {"r²SCAN+rVV10": 877, "rev-vdW-DF2": 865, "PBEsol": 876}}, {"assignment": "torsion of OH on Si", "at": "O106", "modes": 1, "harmonic_per_cm": {"r²SCAN+rVV10": 862, "rev-vdW-DF2": 844, "PBEsol": 902}, "harmonic_with_D_per_cm": 620, "normal_intensity_km_per_mol": {"r²SCAN+rVV10": 1.0, "rev-vdW-DF2": 2.5, "PBEsol": 16}}, {"assignment": "C–C stretch of CH₃ on C", "at": "C114 C116 C117 C128 C130 C131", "share_percent": 75, "modes": 2, "harmonic_per_cm": {"r²SCAN+rVV10": 813, "rev-vdW-DF2": 791, "PBEsol": 803}, "range_per_cm": [812, 816], "harmonic_with_D_per_cm": 704, "normal_intensity_km_per_mol": {"r²SCAN+rVV10": 0.4, "rev-vdW-DF2": 0.4, "PBEsol": 1.0}, "bond_Å": {"r²SCAN+rVV10": 1.532, "rev-vdW-DF2": 1.538, "PBEsol": 1.53}, "force_constant_eV_per_Å2": 16.0}, {"assignment": "skeletal bend at Mo on three N and O", "at": "Mo113", "share_percent": 25, "mixed_with": "Mo–N stretch of N on C and Mo (17%); skeletal bend at C on three C and N (16%)", "modes": 1, "harmonic_per_cm": {"r²SCAN+rVV10": 641, "rev-vdW-DF2": 624, "PBEsol": 624}, "harmonic_with_D_per_cm": 604}, {"assignment": "Mo–N stretch of N on two C and Mo", "at": "N143", "share_percent": 22, "modes": 1, "harmonic_per_cm": {"r²SCAN+rVV10": 591, "rev-vdW-DF2": 569, "PBEsol": 575}, "harmonic_with_D_per_cm": 534, "normal_intensity_km_per_mol": {"r²SCAN+rVV10": 1.8, "rev-vdW-DF2": 0.0, "PBEsol": 1.1}, "bond_Å": {"r²SCAN+rVV10": 1.937, "rev-vdW-DF2": 1.946, "PBEsol": 1.935}, "force_constant_eV_per_Å2": 20.5}, {"assignment": "rock of CH₃ on C", "at": "C131", "share_percent": 15, "coupling_percent": 8, "modes": 1, "harmonic_per_cm": {"r²SCAN+rVV10": 569, "rev-vdW-DF2": 551, "PBEsol": 553}, "harmonic_with_D_per_cm": 505, "normal_intensity_km_per_mol": {"r²SCAN+rVV10": 0.9, "rev-vdW-DF2": 0.1, "PBEsol": 0.6}}, {"assignment": "skeletal bend at Mo on three N and O", "at": "Mo113", "share_percent": 35, "mixed_with": "skeletal bend at C on three C and N (33%)", "coupling_percent": 6, "modes": 2, "harmonic_per_cm": {"r²SCAN+rVV10": 528, "rev-vdW-DF2": 514, "PBEsol": 512}, "range_per_cm": [508, 533], "harmonic_with_D_per_cm": 490}, {"assignment": "skeletal bend at C on three C and N", "at": "C115 C129", "share_percent": 44, "mixed_with": "skeletal bend at Mo on three N and O (26%); rock of CH₃ on C (23%)", "modes": 1, "harmonic_per_cm": {"r²SCAN+rVV10": 467, "rev-vdW-DF2": 454, "PBEsol": 448}, "harmonic_with_D_per_cm": 418, "normal_intensity_km_per_mol": {"r²SCAN+rVV10": 0.6, "rev-vdW-DF2": 0.7, "PBEsol": 1.0}}, {"assignment": "skeletal bend at N on two C and Mo", "at": "N143", "share_percent": 31, "mixed_with": "Mo–N stretch of N on two C and Mo (18%)", "modes": 1, "harmonic_per_cm": {"r²SCAN+rVV10": 334, "rev-vdW-DF2": 326, "PBEsol": 321}, "harmonic_with_D_per_cm": 291, "normal_intensity_km_per_mol": {"r²SCAN+rVV10": 0.1, "rev-vdW-DF2": 0.1, "PBEsol": 0.5}, "in_plane_intensity_km_per_mol": {"PBEsol": 1.1}}, {"assignment": "torsion of CH₃ on C", "at": "C116 C117", "modes": 1, "harmonic_per_cm": {"r²SCAN+rVV10": 302, "rev-vdW-DF2": 278, "PBEsol": 272}, "harmonic_with_D_per_cm": 223, "normal_intensity_km_per_mol": {"r²SCAN+rVV10": 0.0, "rev-vdW-DF2": 0.0, "PBEsol": 0.4}, "lower_modes": "Nearly all of the intensity with this assignment is in modes under 300 cm⁻¹, which aren't given, if all three directions of the field are summed."}], "strongest_left_out_for_their_coupling": ["torsion of OH on Si", "skeletal bend at C on three C and N", "Mo–O stretch of O on Mo and Si", "skeletal bend at Mo on three N and O"], "agreement": "rev-vdW-DF2's wavenumbers lie a mean 2.9% below r²SCAN+rVV10's, and it agrees on the order of 163 of 166 pairs of bands 20 to 200 cm⁻¹ apart. PBEsol's wavenumbers lie a mean 2.9% below r²SCAN+rVV10's, and it agrees on the order of 145 of 153 pairs of bands 20 to 200 cm⁻¹ apart."}, "difference_spectrum": {"about": "r²SCAN+rVV10's harmonic spectrum of the moving groups alone, after the step less before, for a field along the normal, with Gaussian lines 20 cm⁻¹ wide at half height. These are its largest peaks above 1080 cm⁻¹ that come from the bands given, each as the km/mol of one line of the same height. A band that only shifts makes a loss beside a gain, though one of the two can be too low or too weak to be listed. Gases aren't included. Nor are any groups that were held, whose intensities can change by as much or more, as an adsorbate screens or turns them.", "peaks": [{"per_cm": 3767, "mostly": "O–H stretch of weakly hydrogen-bonded OH on Si"}, {"per_cm": 3697, "mostly": "O–H stretch of weakly hydrogen-bonded OH on Si"}, {"per_cm": 3608, "mostly": "O–H stretch of hydrogen-bonded OH on Si"}, {"per_cm": 3104, "gain": 30, "mostly": "antisymmetric C–H stretch of CH₃ on C"}, {"per_cm": 3055, "mostly": "O–H stretch of hydrogen-bonded OH on Si"}, {"per_cm": 3016, "gain": 46, "mostly": "symmetric C–H stretch of CH₃ on C"}, {"per_cm": 2962, "gain": 31, "mostly": "symmetric C–H stretch of CH₃ on N"}, {"per_cm": 1482, "mostly": "antisymmetric deformation of CH₃ on C"}, {"per_cm": 1370, "mostly": "umbrella of CH₃ on C"}, {"per_cm": 1262, "mostly": "C–N stretch of N on C and Mo"}, {"per_cm": 1231, "mostly": "C–C stretch of CH₃ on C"}, {"per_cm": 1118, "mostly": "Mo–N stretch of N on C and Mo"}], "held_groups": "By PBEsol's forces in fields of ±0.1 V/Å, and with each bond as a local mode, the held bonds' stretches' summed normal intensity goes from 24 to 13 km/mol for 4 O–H."}, "run_times": ["r²SCAN+rVV10 relaxation in VASP, after a rough warm-up in PBEsol, 2 runs (112 to 149 atoms): 509 to 1,198 s each on 32 vCPUs (AMD EPYC).", "r²SCAN+rVV10 force constants and dipole derivatives by finite differences in VASP, after a rough warm-up in PBEsol, 19 runs (112 to 149 atoms): 931 to 8,328 s each on 32 vCPUs (AMD EPYC, Intel Xeon).", "rev-vdW-DF2 relaxation in VASP, after a rough warm-up in PBEsol, 2 runs (112 to 149 atoms): 1,349 to 3,491 s each on 16 vCPUs (AMD EPYC).", "rev-vdW-DF2 force constants and dipole derivatives by finite differences in VASP, after a rough warm-up in PBEsol, 13 runs (112 to 149 atoms): 682 to 9,673 s each on 16 vCPUs (AMD EPYC, Intel Xeon).", "PBEsol relaxation in VASP, after a rough warm-up in PBEsol, 2 runs (112 to 149 atoms): 649 to 2,643 s each on 16 vCPUs (AMD EPYC).", "PBEsol force constants and dipole derivatives by finite differences in VASP, after a rough warm-up in PBEsol, 13 runs (112 to 149 atoms): 516 to 6,159 s each on 16 vCPUs (AMD EPYC, Intel Xeon).", "PBEsol Born charges by perturbation theory in VASP, after a rough warm-up in PBEsol, 2 runs (112 to 149 atoms): 2,656 to 5,474 s each on 16 vCPUs (AMD EPYC, Intel Xeon).", "PBEsol forces in two fields along the normal in VASP, after a rough warm-up in PBEsol, 2 runs (112 to 149 atoms): 276 to 485 s each on 16 vCPUs (AMD EPYC)."]}